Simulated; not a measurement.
{"material": "amorphous SiO₂/largely crystalline HfO₂ with an oxide layer of 75% Nb and 25% Li", "family": "dipole layers between amorphous silica and largely crystalline hafnia", "design": {"dopant": "Li", "codopant": "Nb", "share": 75}, "added_cations_1e14_per_cm2": {"Li": 1.81, "Nb": 5.44}, "method": "Learned potentials made this structure. NEP89 quenched the two films, and PET-MAD relaxed them, and then, with every mass set to 25 u, melted the middle of the stack at 5000 K, held it at 3200 K for 4.5 ps, cooled it to 1400 K in 9 ps and then to 100 K, and relaxed it. r²SCAN at 500 eV (PAW, Γ point, dipole correction) then relaxed it for up to 12 steps, towards 0.12 eV/Å. Atoms tagged 0 stayed where the potentials put them, and those tagged 2 moved as one body. The undoped stacks' and crystalline oxides' values were calculated beforehand in the DFT code, with the same PAW files. A threshold shift is the vacuum step of a blank, which is the same stack with a layer of HfO₂, less this stack's.", "check_against_measurements": "This method missed its check: for six elements, differences between mean shifts were 0.32 V off, where 0.25 was allowed and predicting no change gives 0.44. That supports a large change's direction, and not its size. The other quantities are unchecked. No measured shift was compared for Li. No measured shift was compared for Nb.", "limits": "There is no silicon channel, gate metal or fixed charge, and the layer was put at the interface by hand. The potentials have no explicit long-range electrostatics. PET-MAD's energies favour large dipoles more than r²SCAN's do, so it probably exaggerates differences between layers. The slab's free faces can set its gap. The melt's height is fixed by an assumed volume for each oxide, which the added thickness mostly repeats.", "note": "This is one small glass. Its step scatters from glass to glass by 0.6 to 1.2 V, depending on the layer, so only the mean of many is a prediction. A state's shares are as the DFT code divides it among the atoms, and another division would give other shares.", "zero_of_the_shifts": "The blank only adds HfO₂ to HfO₂, which should shift nothing, yet its vacuum step lies 0.26 ± 0.05 V from that of the stack with no layer, for an unknown cause. So the zero of these shifts is unsure by about that much, and those from the blank were mostly more negative than the measured ones.", "threshold_shift_of_all_cells_V": {"mean": -0.38, "standard_error": 0.066, "cells": 128, "mean_from_the_stack_with_no_layer": -0.116}, "r2SCAN": {"vacuum_step_hafnia_less_silica_eV": -1.655, "slab_gap_eV": 2.872, "highest_filled_state_shares": {"O": 0.95, "Si": 0.03, "Hf": 0.0, "Nb": 0.02, "Li": 0.0}, "lowest_empty_state_shares": {"O": 0.33, "Si": 0.0, "Hf": 0.07, "Nb": 0.6, "Li": 0.0}, "threshold_shift_V": 0.648, "largest_force_left_eV_per_angstrom": 0.061, "dopants": {"Li": {"effective_coordination_number": 3.04, "oxygen_bond_angstrom": 1.999, "share_of_its_oxygens_on_Si": 0.57, "share_of_its_oxygens_on_Hf": 0.43}, "Nb": {"effective_coordination_number": 5.11, "oxygen_bond_angstrom": 1.945, "share_of_its_oxygens_on_Si": 0.29, "share_of_its_oxygens_on_Hf": 0.61}}, "Si_O_Si_bridges": 41, "oxygens_on_one_Si": 14, "O_O_bonds": 0}, "structure_from_the_learned_potentials": {"cell_angstrom": [10.5, 10.5, 29.0], "elements": "O Si O Si O O O O O O Si O Si O O O O Si O Si O O O Si O O Si O O O O Si Si Si O O Si O Si O O O O O O O Si Si Si O Si O Si Si O Si O O O O Si O Si Si O O O O O O Si O O Hf O O Hf Hf Hf Hf O Hf O O Hf O Hf Hf Hf Hf O Hf O O O Hf O O Hf Hf O O O O O O O O O O O Hf Hf O O O O O Hf O Hf Hf O Hf Hf O O O Hf O O O O O O O Hf O O O O O O O O Nb O O Nb O O Nb Nb Li Nb O O O O O O Nb O Li O O O O", "tags": "011100111010010010100100011001100000111000110001110100000111101111111011211212222112122221111221122112222122121211212221211211122221121111121211111111111111111111111111", "positions_angstrom": [[3.092, 1.121, 7.459], [0.313, 9.59, 10.157], [5.104, 8.83, 12.081], [4.914, 8.047, 14.758], [2.183, 6.984, 5.668], [3.866, 6.94, 7.708], [1.69, 2.22, 9.431], [10.114, 8.257, 9.611], [0.871, 1.505, 11.879], [9.058, 6.115, 8.377], [0.894, 0.142, 12.731], [5.565, 9.463, 7.301], [1.804, 0.98, 8.424], [0.24, 5.869, 10.364], [3.583, 2.873, 5.645], [0.832, 9.074, 6.306], [9.765, 2.93, 10.204], [8.568, 6.41, 6.867], [1.62, 10.112, 9.316], [7.041, 9.083, 7.862], [3.903, 4.361, 7.942], [7.671, 7.918, 16.99], [1.005, 6.893, 7.979], [4.42, 4.039, 6.428], [9.868, 6.897, 5.977], [2.2, 10.486, 13.69], [7.917, 0.037, 10.301], [9.535, 0.22, 5.298], [8.294, 2.97, 7.928], [8.839, 2.411, 15.286], [3.669, 7.162, 14.141], [8.001, 0.454, 5.831], [0.483, 0.132, 6.033], [3.167, 1.306, 5.854], [6.786, 10.088, 5.093], [8.024, 4.979, 6.244], [1.656, 5.441, 10.994], [5.349, 5.732, 9.623], [6.39, 5.206, 10.762], [7.524, 7.674, 7.108], [7.779, 2.079, 5.652], [0.487, 0.898, 7.48], [7.217, 9.258, 9.453], [7.019, 6.596, 11.354], [7.997, 10.326, 7.36], [5.934, 3.531, 6.634], [3.774, 6.914, 6.064], [8.272, 2.932, 9.554], [0.77, 2.612, 10.712], [0.861, 9.409, 11.674], [7.532, 3.424, 6.576], [3.799, 4.86, 16.537], [3.947, 5.738, 8.815], [5.308, 9.598, 5.704], [4.627, 8.132, 5.352], [0.841, 7.464, 6.456], [4.285, 0.281, 5.286], [7.474, 1.557, 9.94], [4.569, 9.673, 14.901], [9.544, 0.101, 10.132], [7.494, 1.554, 15.078], [4.343, 5.45, 5.6], [10.347, 6.757, 9.104], [2.742, 5.822, 13.703], [7.5, 4.247, 10.076], [6.585, 2.246, 13.932], [1.501, 3.891, 11.36], [2.78, 5.772, 9.898], [7.893, 10.275, 18.344], [1.712, 0.873, 5.221], [9.03, 9.519, 14.193], [5.74, 4.304, 11.941], [3.784, 3.152, 21.9], [6.577, 8.504, 18.624], [10.298, 2.921, 17.891], [8.984, 8.398, 23.855], [2.961, 6.743, 16.368], [10.281, 3.147, 23.483], [2.37, 8.4, 22.382], [5.033, 3.148, 23.484], [6.504, 10.148, 22.093], [9.311, 10.149, 19.798], [4.782, 7.592, 16.308], [9.033, 6.647, 21.897], [2.76, 10.302, 15.567], [8.984, 1.4, 23.855], [10.281, 6.647, 23.483], [10.282, 10.147, 23.484], [7.618, 1.398, 22.379], [9.524, 6.401, 19.815], [5.23, 4.663, 19.802], [3.856, 3.183, 19.832], [6.344, 7.779, 14.124], [9.033, 10.146, 21.898], [3.735, 8.401, 23.858], [6.743, 4.869, 18.403], [2.7, 10.199, 18.225], [3.734, 4.904, 23.859], [2.368, 4.901, 22.383], [4.155, 6.465, 19.834], [10.474, 8.356, 19.941], [0.925, 4.898, 23.905], [3.734, 1.401, 23.857], [8.984, 4.899, 23.856], [1.256, 6.65, 22.094], [0.021, 4.794, 20.029], [9.034, 3.148, 21.896], [6.178, 8.397, 23.903], [2.204, 1.531, 16.443], [6.506, 3.147, 22.094], [0.188, 7.202, 17.796], [5.032, 10.147, 23.484], [8.927, 3.91, 16.531], [1.796, 5.816, 15.013], [6.177, 1.397, 23.906], [2.795, 6.996, 18.37], [1.255, 3.148, 22.096], [1.256, 10.15, 22.095], [7.619, 4.898, 22.379], [7.87, 1.339, 20.233], [2.368, 1.399, 22.383], [1.287, 1.514, 18.43], [2.474, 8.661, 20.227], [7.618, 8.398, 22.38], [4.022, 10.2, 19.781], [7.034, 4.442, 16.493], [5.255, 1.406, 19.933], [3.784, 10.149, 21.899], [5.032, 6.647, 23.483], [6.504, 6.647, 22.092], [3.784, 6.651, 21.899], [7.919, 4.925, 20.248], [0.227, 10.144, 18.208], [0.926, 8.398, 23.907], [4.276, 1.792, 12.241], [2.622, 1.399, 20.19], [9.344, 3.166, 19.798], [5.434, 10.163, 18.136], [2.823, 4.924, 20.324], [0.926, 1.397, 23.907], [5.071, 2.794, 17.931], [6.177, 4.897, 23.905], [1.989, 6.238, 12.346], [10.111, 0.106, 13.694], [2.025, 8.626, 16.348], [4.963, 3.059, 13.208], [10.426, 1.423, 20.011], [9.444, 5.596, 15.538], [3.705, 3.048, 16.642], [2.528, 3.153, 18.296], [7.409, 10.112, 11.746], [6.661, 1.307, 18.537], [6.794, 8.281, 12.247], [4.136, 10.382, 12.552], [1.449, 8.618, 18.596], [8.588, 8.413, 13.148], [7.788, 10.449, 14.755], [7.788, 2.984, 18.399], [7.899, 8.372, 20.147], [3.621, 4.49, 13.554], [5.82, 6.637, 18.527], [9.299, 7.184, 16.474], [9.744, 8.67, 15.41], [6.246, 10.043, 15.997], [8.669, 5.712, 18.06], [4.223, 2.315, 15.037], [6.713, 1.343, 16.51], [5.013, 8.429, 20.023]]}, "structure_after_r2SCAN": {"cell_angstrom": [10.5, 10.5, 29.0], "elements": "O Si O Si O O O O O O Si O Si O O O O Si O Si O O O Si O O Si O O O O Si Si Si O O Si O Si O O O O O O O Si Si Si O Si O Si Si O Si O O O O Si O Si Si O O O O O O Si O O Hf O O Hf Hf Hf Hf O Hf O O Hf O Hf Hf Hf Hf O Hf O O O Hf O O Hf Hf O O O O O O O O O O O Hf Hf O O O O O Hf O Hf Hf O Hf Hf O O O Hf O O O O O O O Hf O O O O O O O O Nb O O Nb O O Nb Nb Li Nb O O O O O O Nb O Li O O O O", "tags": "011100111010010010100100011001100000111000110001110100000111101111111011211212222112122221111221122112222122121211212221211211122221121111121211111111111111111111111111", "positions_angstrom": [[3.092, 1.121, 7.459], [0.297, 9.603, 10.18], [5.032, 8.857, 12.138], [4.844, 8.138, 14.787], [2.183, 6.984, 5.668], [3.866, 6.94, 7.708], [1.69, 2.22, 9.436], [10.116, 8.266, 9.615], [0.84, 1.535, 11.894], [9.058, 6.115, 8.377], [0.819, 0.179, 12.758], [5.565, 9.463, 7.301], [1.804, 0.98, 8.424], [0.243, 5.887, 10.366], [3.583, 2.873, 5.645], [0.832, 9.074, 6.306], [9.765, 2.943, 10.195], [8.568, 6.41, 6.867], [1.601, 10.125, 9.336], [7.041, 9.083, 7.862], [3.903, 4.361, 7.942], [7.566, 8.013, 17.045], [1.005, 6.893, 7.979], [4.42, 4.039, 6.428], [9.868, 6.897, 5.977], [2.082, 10.543, 13.78], [7.884, 0.051, 10.314], [9.535, 0.22, 5.298], [8.294, 2.97, 7.928], [8.778, 2.473, 15.38], [3.588, 7.256, 14.186], [8.001, 0.454, 5.831], [0.483, 0.132, 6.033], [3.167, 1.306, 5.854], [6.786, 10.088, 5.093], [8.024, 4.979, 6.244], [1.656, 5.458, 11.002], [5.354, 5.73, 9.612], [6.382, 5.22, 10.767], [7.524, 7.674, 7.108], [7.779, 2.079, 5.652], [0.487, 0.898, 7.48], [7.208, 9.271, 9.455], [6.958, 6.614, 11.401], [7.997, 10.326, 7.36], [5.934, 3.531, 6.634], [3.774, 6.914, 6.064], [8.268, 2.95, 9.556], [0.767, 2.628, 10.71], [0.833, 9.438, 11.709], [7.532, 3.424, 6.576], [3.749, 4.958, 16.671], [3.947, 5.738, 8.815], [5.308, 9.598, 5.704], [4.627, 8.132, 5.352], [0.841, 7.464, 6.456], [4.285, 0.281, 5.286], [7.466, 1.578, 9.948], [4.482, 9.761, 14.943], [9.514, 0.096, 10.174], [7.433, 1.617, 15.157], [4.343, 5.45, 5.6], [10.345, 6.767, 9.102], [2.705, 5.892, 13.735], [7.511, 4.272, 10.092], [6.533, 2.311, 14.007], [1.504, 3.905, 11.357], [2.792, 5.784, 9.917], [7.831, 10.364, 18.447], [1.712, 0.873, 5.221], [8.94, 9.581, 14.228], [5.715, 4.299, 11.926], [3.73, 3.236, 21.982], [6.512, 8.58, 18.707], [10.236, 3.027, 17.983], [8.931, 8.483, 23.936], [2.908, 6.824, 16.403], [10.227, 3.232, 23.564], [2.316, 8.484, 22.463], [4.979, 3.232, 23.566], [6.451, 10.232, 22.174], [9.269, 10.249, 19.877], [4.709, 7.688, 16.343], [8.98, 6.731, 21.978], [2.674, 10.368, 15.642], [8.93, 1.485, 23.936], [10.227, 6.731, 23.564], [10.229, 10.231, 23.565], [7.564, 1.482, 22.46], [9.429, 6.522, 19.884], [5.154, 4.755, 19.883], [3.799, 3.268, 19.91], [6.274, 7.852, 14.163], [8.979, 10.231, 21.979], [3.682, 8.485, 23.939], [6.648, 4.974, 18.466], [2.648, 10.247, 18.303], [3.681, 4.989, 23.94], [2.315, 4.985, 22.464], [4.061, 6.559, 19.901], [10.439, 8.46, 20.044], [0.872, 4.982, 23.986], [3.681, 1.485, 23.939], [8.931, 4.984, 23.937], [1.202, 6.734, 22.175], [-0.067, 4.921, 20.112], [8.981, 3.232, 21.978], [6.124, 8.481, 23.984], [2.168, 1.594, 16.533], [6.453, 3.232, 22.175], [0.064, 7.326, 17.885], [4.979, 10.231, 23.565], [8.838, 3.988, 16.607], [1.764, 5.868, 15.052], [6.123, 1.482, 23.987], [2.704, 7.076, 18.417], [1.202, 3.232, 22.177], [1.202, 10.234, 22.176], [7.566, 4.982, 22.461], [7.809, 1.441, 20.311], [2.314, 1.484, 22.464], [1.217, 1.617, 18.521], [2.444, 8.704, 20.307], [7.564, 8.483, 22.461], [3.968, 10.273, 19.858], [6.948, 4.514, 16.563], [5.204, 1.486, 20.023], [3.73, 10.233, 21.98], [4.978, 6.731, 23.564], [6.451, 6.732, 22.174], [3.731, 6.735, 21.98], [7.838, 5.01, 20.322], [0.173, 10.246, 18.299], [0.873, 8.482, 23.988], [4.202, 1.852, 12.344], [2.563, 1.471, 20.27], [9.276, 3.285, 19.877], [5.376, 10.243, 18.224], [2.754, 5.01, 20.399], [0.873, 1.482, 23.988], [5.016, 2.867, 18.018], [6.123, 4.981, 23.986], [1.96, 6.261, 12.362], [10.001, 0.161, 13.675], [1.939, 8.698, 16.425], [4.935, 3.134, 13.254], [10.361, 1.528, 20.097], [9.377, 5.674, 15.629], [3.648, 3.14, 16.719], [2.474, 3.228, 18.383], [7.331, 10.144, 11.752], [6.602, 1.399, 18.624], [6.726, 8.315, 12.274], [4.101, 10.442, 12.627], [1.389, 8.693, 18.675], [8.505, 8.462, 13.19], [7.711, 10.515, 14.814], [7.721, 3.083, 18.476], [7.862, 8.422, 20.211], [3.633, 4.593, 13.612], [5.703, 6.731, 18.58], [9.199, 7.271, 16.543], [9.65, 8.742, 15.458], [6.162, 10.107, 16.092], [8.563, 5.818, 18.131], [4.185, 2.432, 15.122], [6.653, 1.414, 16.593], [4.974, 8.515, 20.119]]}, "run_times": ["melt and quench of 2 cells with the learned potential PET-MAD, 64 runs (168 atoms): 2,368 to 6,025 s each on 4 vCPUs (AMD EPYC, Intel Xeon).", "r²SCAN relaxation, 128 runs (168 atoms): 86 to 1,017 s each on 16 vCPUs (AMD EPYC, Intel Xeon).", "HSE06 single point, 4 runs (168 atoms): 381 to 480 s each on 16 vCPUs (AMD EPYC)."]}